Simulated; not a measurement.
{"formula": "SrPdAuAl2", "space_group": "P4/nmm", "property": "orbital make-up of the electronic states", "method": {"name": "r²SCAN, with Löwdin's projections of the states", "program": "our DFT code", "known_error": "In our tests on 61 crystals, our DFT code and VASP agreed within 0.05 eV on a centre and 1 point on a share nine times in ten, but another choice of orbitals often changes a share by 10 to 60% of itself, and typically moves a centre by 0.1 eV, or by 0.3 for an early metal's d and 0.7 for a metal's p."}, "notes": ["Our DFT code projects the states on free atoms' orbitals, made orthogonal by Löwdin's method, and our own script averages over energy, so counts and shares are approximate.", "A shell's centre is the mean energy of the middle 80% of its filled states, over all its element's atoms, and its marks are the means around their 10% and 90% points. Its count includes its share of the bonds, so a formally empty shell has one too.", "Energies are from the Fermi level, and states are counted down to −12 eV, or −17 for Al 3p. A shell may have gaps between its marks, so its centre is a mean and needn't be a level. Weight in a distant band can pull a mark far out, and the centre too.", "Densities of states are of both spins, and are converged to about 5%, except beside narrow peaks and in dips. Those at the Fermi level are averaged over about 0.1 eV, so beside a steep edge they take in its tail.", "The rest of the states lies in shells that aren't named, such as most elements' outer s, or in no orbital, as between the atoms. Most metals' empty p shells aren't projected on, so their neighbours' counts and shares take in part of that weight.", "The empty d shell of Sr is projected on for the shares, and not for the counts.", "The d shell of Sr is wide enough to take in part of the neighbours' states, so its weight at the Fermi level can be too high.", "These states are calculated without spin–orbit coupling, which would split Au 5d."], "values": {"filled_shells": {"Pd 4d": {"electrons_per_atom": 9.4, "centre_eV": -3.62, "lower_mark_eV": -4.6, "upper_mark_eV": -2.6}, "Au 5d": {"electrons_per_atom": 9.7, "centre_eV": -5.28, "lower_mark_eV": -6.5, "upper_mark_eV": -4.0}, "Al 3p": {"electrons_per_atom": 2.3, "centre_eV": -2.8, "lower_mark_eV": -6.2, "upper_mark_eV": -0.3}}, "states_at_the_fermi_level_per_eV_per_atom": 0.52, "mean_states_per_eV_per_atom_in_ranges_from_the_fermi_level": {"−1.5 to 0 eV": 0.4, "−0.3 to 0 eV": 0.51, "0 to 0.3 eV": 0.55, "0 to 1.5 eV": 0.42}, "shares_at_the_fermi_level_percent": {"Al 3p": 50, "Sr 4d": 24, "Pd 4d": 8, "Au 5d": 4, "the rest": 14}, "states_at_the_fermi_level_per_eV_per_atom_of_its_element": {"Sr 4d": 0.63, "Pd 4d": 0.2, "Au 5d": 0.094, "Al 3p": 0.65}}, "structure": {"origin_choice": 2, "cell": {"a": 4.518, "c": 10.171}, "sites": [["Sr", "2c", 0.25, 0.25, 0.2479], ["Pd", "2c", 0.25, 0.25, 0.6208], ["Au", "2a", 0.75, 0.25, 0], ["Al", "2b", 0.75, 0.25, 0.5], ["Al", "2c", 0.25, 0.25, 0.8697]], "relaxed_in": "r²SCAN", "starting_structure": "a calculated one from the Open Quantum Materials Database"}, "ground_state": {"method": "r²SCAN", "program": "our DFT code", "energy_above_hull_meV_per_atom": 78, "magnetic_order": "none"}, "notes_on_the_results": {"notes": ["Within 1.5 eV of the Fermi level the density of states, per eV and atom and averaged over about 0.1 eV, is highest (0.56) at +0.15 eV. Within 1.5 eV of the Fermi level it is lowest (0.28) at the lower end of that range."]}, "run_times": {"this_property": ["Our DFT code, r²SCAN single point with density of states, 2 runs (10 atoms, 256 k-points, 1,575-point k-mesh for the density of states): 13 s each on 16 vCPUs (AMD EPYC).", "Of these, the runs added for the analysis of the shells (methods run: r²SCAN) used 3.5 vCPU-minutes.", "Of these, the runs added for the analysis of the Fermi level (methods run: r²SCAN) used 3.5 vCPU-minutes.", "A calculation may also rest on runs that weren't added for it."]}}